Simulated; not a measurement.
{"formula": "Sc3RuC3", "space_group": "Cmcm", "property": "Mössbauer parameters", "of": {"nucleus": "99Ru"}, "method": {"name": "r²SCAN", "program": "dft", "known_error": "In our tests its isomer shifts missed 11 measured ones by 0.06 mm/s on average, of a range of 1.9."}, "notes": ["The parameters are for atoms at rest. Velocities are for the γ ray of 89.4 keV. The coupling is eQVzz, for the excited level's tabulated quadrupole moment Q of +231 mb (Stone, IAEA, INDC(NDS)-0833, 2021).", "The hyperfine field rests on the calculated magnetic order, leaves out its orbital and dipolar parts, which can be as large, and isn't given as a value. In our tests on two oxides, with parallel spins, it was 0.9 and 2.9 times the measured one.", "The isomer shift is against Ru metal, from the density at the nucleus by a straight line that is fitted to the measured shifts of 11 sites. Four of those are complex ions, which we calculated in salts of our own choice. We haven't compared this nucleus's calculated couplings with measured ones.", "The gradients are those of the magnetic state, whose order, uneven filling of the orbitals or slight distortion can give a site a gradient or an asymmetry that the structure's symmetry forbids."], "caution": "The crystal's structure or ground state is in some doubt; see the notes after the results.", "values": {"sites": {"Ru": {"isomer_shift_mm_per_s": 0.31, "quadrupole_coupling_mm_per_s": -0.89, "Vzz_1e21_V_per_m2": -11.5, "asymmetry": 0.13, "Vzz_axis": "along a", "contact_hyperfine_field_T": null}}}, "structure": {"cell": {"a": 8.294, "b": 9.758, "c": 4.695}, "sites": [["Sc", "4c", 0, 0.1079, 0.25], ["Sc", "8g", 0.2221, 0.3808, 0.25], ["Ru", "4c", 0, 0.6871, 0.25], ["C", "4c", 0, 0.8814, 0.25], ["C", "8g", 0.2169, 0.6212, 0.25]], "relaxed_in": "r²SCAN", "starting_structure": "a calculated one from the Alexandria database"}, "ground_state": {"method": "r²SCAN", "program": "dft", "energy_above_hull_meV_per_atom": 71, "magnetic_order": "ferromagnetic", "kind_of_order_is_decided_in_this_method": false}, "notes_on_the_results": {"notes": ["At Ru the calculation gives a contact hyperfine field of −6.4 T, counted as positive along the crystal's net spin moment.", "By Löwdin's projections, Ru's d orbitals hold 6.97 electrons, and dxy + dx²−y² − (dxz + dyz)/2 − dz² is +0.41, with z along the axis of Vzz. These counts move charge from anions to cations, so they compare only between sites with like neighbours, and to about 0.03 electron. A positive imbalance makes Vzz more positive, but uneven p orbitals, which aren't counted, often outweigh it.", "The remaining notes are on the crystal's structure and ground state.", "The magnetic order is undecided, since the lowest states are too close to rank with confidence. DFT often gives a metal weak moments that the real one lacks, so this one's may not be real."]}, "run_times": {"this_property": ["r²SCAN single point with electric field gradients, 2 runs (14 atoms, spin-polarised): 40 s (512 k-points) and 73 s (1,000 k-points) on 16 vCPUs (AMD EPYC).", "r²SCAN single point (14 atoms, 512 k-points, spin-polarised): 55 s on 16 vCPUs (AMD EPYC).", "Together these used 45 vCPU-minutes."]}}